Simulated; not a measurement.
{"formula": "La2SiO4Se", "space_group": "Pbcm", "property": "surface energy and band edges", "of": {"face": "(0 1 0)", "termination": "La, with 2 O at 0.30 Å beneath it as cut"}, "method": {"name": "r²SCAN on a slab, with HSE06 for the band edges that are marked so", "program": "dft", "known_error": "In our tests on ten faces, ionisation energies were on average 0.4 eV off in HSE06 and 0.8 in r²SCAN, and up to 1.1 and 1.7 too low (MgO), and seven faces' affinities 0.3 and 0.4 eV off on average, and up to 0.9 and 1.2; the surface energy is untested."}, "notes": ["The band edges are the crystal's own, and leave out the face's states in the gap.", "The cut breaks 11.3 La–O (2.54 to 2.57 Å) and 5.7 La–Se (3.05 to 3.58 Å) bonds per nm², for the two new faces together.", "The slab is bare and stoichiometric. A learned potential (PET-OMat) chose its cut and starting positions, from which r²SCAN relaxed it, with its middle held. A reconstruction may have been missed.", "The remaining notes are on the crystal's structure and ground state.", "The gap in r²SCAN is typically 20 to 30% too narrow, by our tests."], "values": {"surface_energy_J_per_m2": 0.96, "ionisation_energy_eV": 4.1, "electron_affinity_eV": 1.21, "ionisation_energy_hse06_eV": 4.37, "electron_affinity_hse06_eV": 0.62, "gap_at_face_eV": 2.11, "filled_surface_states_above_valence_top_eV": 0.14, "empty_surface_states_below_conduction_bottom_eV": 0.64, "tensile_surface_stress_averaged_over_directions_N_per_m": -0.7, "outer_atoms_move_out_from_slab_middle_A": {"La": -0.32}}, "structure": {"cell": {"a": 6.303, "b": 7.346, "c": 11.221}, "sites": [["La", "4c", 0.1067, 0.25, 0], ["La", "4d", 0.3754, 0.5381, 0.25], ["Si", "4c", 0.6114, 0.25, 0], ["O", "8e", 0.2341, 0.5789, 0.0325], ["O", "8e", 0.4529, 0.2313, 0.6154], ["Se", "4d", 0.0803, 0.8989, 0.25]], "relaxed_in": "r²SCAN", "starting_structure": "a calculated one from the Materials Project", "slab": {"atoms": 96, "thickness_A": 22.0, "surface_cell": {"a": 6.3, "b": 11.22, "gamma": 90.0}}}, "ground_state": {"method": "r²SCAN", "program": "dft", "energy_above_hull_meV_per_atom": 0, "magnetic_order": "none"}, "run_times": {"this_property": ["The learned potential PET-OMat, first guess at the structure, which DFT may not use (32 atoms): 10 s on 4 vCPUs (Intel Xeon).", "The learned potential PET-OMat, screening and relaxations of candidate slabs, 3 runs (at most 128 atoms): from 2.7 min (1 face) to 18 min (13 faces) on 16 vCPUs (AMD EPYC), summing to 27 min.", "r²SCAN relaxation in a fixed cell (64 atoms, 6 k-points, cell with vacuum, 6 steps): 4 s on one H100 GPU.", "r²SCAN relaxation in a fixed cell (32 atoms, 9 k-points, cell with vacuum, 6 steps): 1.9 min on 4 vCPUs (Intel Xeon 6975P-C).", "r²SCAN single point, 4 runs: from 20 s (32 atoms, 36 k-points) to 94 s (64 atoms, 6 k-points, cell with vacuum) on 4 vCPUs (Intel Xeon), summing to 3.5 min.", "r²SCAN relaxation in a fixed cell, 4 runs (cell with vacuum): from 42 s to 73 s (both of those: 96 atoms, 6 k-points, 6 steps) on 16 vCPUs (AMD EPYC), summing to 3.6 min.", "r²SCAN single point, 6 runs (cell with vacuum): from 17 s (64 atoms, 4 k-points) to 31 s (96 atoms, 8 k-points) on 16 vCPUs (AMD EPYC), summing to 2.4 min.", "r²SCAN single point, 2 runs (32 atoms): 22 s (4 k-points, cell with vacuum) and 33 s (32 k-points) on 4 vCPUs (AMD EPYC).", "r²SCAN single point with band energies, 3 runs (cell with vacuum): from 62 s (64 atoms, 12 k-points, bands at 16 k-points) to 83 s (96 atoms, 8 k-points, bands at 14 k-points) on 16 vCPUs (AMD EPYC), summing to 3.6 min.", "r²SCAN single point with band energies, 2 runs (32 atoms, bands at 1 k-point): 19 s (16 k-points) and 22 s (18 k-points) on 4 vCPUs (AMD EPYC).", "HSE06 single point (32 atoms, 16 k-points): 37 s on 16 vCPUs (AMD EPYC).", "HSE06 single point, 3 runs (4 k-points, cell with vacuum): from 37 s (32 atoms) to 2.6 min (64 atoms) on 16 vCPUs (AMD EPYC), summing to 4.8 min.", "Together these used 12 vCPU-hours and 4 s of an H100.", "These runs were for 3 cuts of its faces together."]}}